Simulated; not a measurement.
{"formula": "La7CoBr12", "space_group": "R-3", "property": "band gap", "method": {"name": "HSE06, without phonons or spin–orbit coupling", "program": "dft", "known_error": "In our tests on 44 magnetic insulators of 3d metals, HSE06 missed the measured gap, mostly an edge of absorption, by 0.7 eV on average, and was usually too wide."}, "notes": ["Whether the gap is direct is judged in the zone of the magnetic cell, which is twice as large as the crystal's primitive cell and folds its bands.", "HSE06 can hold up moments and open a false gap in a compound that is really a metal, as many with one d electron or a mixed valence are.", "The remaining notes are on the crystal's structure and ground state.", "r²SCAN+rVV10 can choose the wrong magnetic order, or give one to a crystal that really has none."], "caution": "The crystal's structure or ground state is in some doubt; see the notes after the results.", "structure": {"cell": {"a": 15.274, "c": 10.161}, "sites": [["La", "3a", 0, 0, 0], ["La", "18f", 0.0421, 0.1629, 0.3375], ["Co", "3b", 0, 0, 0.5], ["Br", "18f", 0.0259, 0.5883, 0.1615], ["Br", "18f", 0.05, 0.1912, 0.849]], "relaxed_in": "r²SCAN+rVV10", "starting_structure": "a calculated one from the Alexandria database"}, "values": {"band_gap_eV": 0.55, "gap_type": "indirect, but nearly direct", "least_direct_gap_eV": 0.58}, "ground_state": {"method": "r²SCAN+rVV10", "program": "dft", "energy_above_hull_meV_per_atom": 28, "band_gap_eV": 0.21, "magnetic_order": "antiferromagnetic", "kind_of_order_is_decided_in_this_method": false}, "notes_on_the_results": {"notes": ["The remaining notes are on the crystal's structure and ground state.", "A distortion to a lower symmetry strains the crystal by up to 1.2% and shifts atoms by up to 0.08 Å, which is averaged out in the structure that is given."]}, "run_times": {"this_property": ["HSE06 single point with band energies, 3 runs (40 atoms, 4 k-points, bands at 7 k-points, spin-polarised): 3.1 to 3.4 min each on 32 vCPUs (Intel Xeon), summing to 9.8 min.", "PBEsol+U single point, 4 runs (40 atoms, 4 k-points, spin-polarised): 11 to 20 s each on 16 vCPUs, summing to 57 s.", "PBEsol+U search for the lowest filling of the orbitals (40 atoms, 4 k-points, spin-polarised, light settings): 28 s on 16 vCPUs (AMD EPYC).", "Together these used 5.6 vCPU-hours."]}}